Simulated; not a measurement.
{"material": "Al2Y", "space_group": "Fd-3m (227)", "method": "Plane-wave PAW DFT in our DFT code, on a perfect, fully ordered crystal, which may really be disordered, or stable only at another pressure or temperature. The main method, r²SCAN, relaxed it at 0 K within its space group, and searched its primitive cell for a lower electronic or magnetic state. Its Fermi surface is in r²SCAN, PBEsol, LAK (the meta-GGA of Lebeda, Aschebrock and Kümmel), HSE06 and r²SCAN with spin–orbit coupling, all from that structure and any moments, with no further search. Spin–orbit coupling is left out unless it's named. The interpolated bands were cut into sheets at a row of energies, for a thermal mean at 295 K, and Chambers's formula was summed over the electrons' semiclassical orbits on them, without magnetic breakdown. Except in any section on phonons, the scattering isn't calculated. Every state is assumed to have either the same mean free path λ or the same relaxation time, whose size then cancels from the weak-field Hall coefficient. In r²SCAN with spin–orbit coupling the sheets are the program's coarser ones, since the run with the usual ones failed. The Hall tensors for assumed scattering in r²SCAN with spin–orbit coupling, at 295 K, and any bands' parts of them, come instead from further runs, in which our own code summed the weak-field limit of Chambers's formula over the sheets' triangles, with no orbits. Those sheets were cut at the usual accuracy, though in r²SCAN with spin–orbit coupling without the program's optional refinement.", "definitions": "The Hall tensor R is that of E = (R B) × J, and is negative for electrons. Its mean is a third of its trace. The Hall density is 1/|eR|, from that mean, and counts the carriers only for a single round pocket. ρλ is the resistivity times an equal path, and its mean is that of the mean conductivity. The Hall mobility is the size of the mean R over the mean resistivity, so in an anisotropic metal it mixes directions. It's left out where the anisotropy is extreme, or puts it above the mobility for every choice of axes. The ballistic conductance is per area of the named plane. x lies along a, y in the plane of a and b, and z at right angles to both.", "tests": "Our tests, as shares of a Hall tensor's largest component (or of 0.5e-10 m³/C, if that is more), for assumed scattering: in the main method, finer meshes and sheets moved about 4,000 metals' tensors at 0 K by a median 0.3%, about one in 100 by over 10%, and the worst by 56%. Our own sum over the triangles stands in for the orbits where the usual sheets failed, where ρλ differs over tenfold between directions, or where the tensors at 0 and 295 K lie very far apart. In PBEsol, VASP with BoltzTraP2 repeated 131 cells of up to 8 atoms within a median 2.5% for equal paths and 5% for equal times, though a tenth were over about 20% off, and the worst 73%. The finer settings moved the mean transverse magnetoresistance at 100 T nm by a median 0.3% of itself and up to 20%, where it's over 0.001%. HSE06's k-mesh is twice as coarse as the others', and neither it nor the phonons' meshes were tested.", "lab_check": "Our Hall coefficients missed their lab check, which was fixed beforehand for equal paths. In 15 nonmagnetic compounds at room temperature, two of them silicides and none an aluminide, the main method's differed from the measured ones by a median 59%, with one sign wrong, and 5 of 14 elements' signs were wrong too. For equal times the compounds' differed by 57%, with no sign wrong. With the phonons' own scattering they differed by 39%, with no sign wrong, in the 14 that gave a value. Most of the measurements are of films or were read off figures, and three doubtful ones were left out. Other studies of three of our worst misses, which we looked for only afterwards, differ from those used by up to tenfold and lie nearer to ours, so these figures may overstate our errors up to twofold.", "series": ["The Al–Y system: Hall coefficients", "Crystals in Fd-3m with 4 Al and 2 X in the primitive cell: Hall coefficients", "Crystals in Fd-3m with 2 Y and 4 X in the primitive cell: Hall coefficients"], "doubts": ["Some of these results are doubtful; see the notes after them."], "with_the_phonons'_scattering": "Its phonons weren't calculated, so its stability is unchecked too.", "Hall_coefficient_at_295_K_for_assumed_scattering_1e-10_m3_C": {"r²SCAN": {"equal_mean_free_paths": 2.22, "equal_relaxation_times": 2.84}, "PBEsol": {"equal_mean_free_paths": 2.16, "equal_relaxation_times": 3.3}, "LAK": {"equal_mean_free_paths": 3.03, "equal_relaxation_times": 2.68}, "HSE06": {"equal_mean_free_paths": 2.53, "equal_relaxation_times": 3.22}, "r²SCAN with spin–orbit coupling": {"equal_mean_free_paths": 2.22, "equal_relaxation_times": 2.88}}, "its_mean_for_equal_paths": {"sign": "All 5 methods with a value have it positive, though they share that assumption.", "range_across_methods_1e-10_m3_C": 0.87, "as_percent_of_their_mean_size": 36.0}, "from_that_mean": {"r²SCAN": {"sign": "as of holes", "Hall_density_1e22_per_cm3": 2.81, "Hall_density_per_atom": 0.568, "Hall_mobility_for_each_nm_of_path_cm2_V_s": 1.27}, "PBEsol": {"sign": "as of holes", "Hall_density_1e22_per_cm3": 2.89, "Hall_density_per_atom": 0.584, "Hall_mobility_for_each_nm_of_path_cm2_V_s": 1.27}, "LAK": {"sign": "as of holes", "Hall_density_1e22_per_cm3": 2.06, "Hall_density_per_atom": 0.416, "Hall_mobility_for_each_nm_of_path_cm2_V_s": 1.67}, "HSE06": {"sign": "as of holes", "Hall_density_1e22_per_cm3": 2.47, "Hall_density_per_atom": 0.498, "Hall_mobility_for_each_nm_of_path_cm2_V_s": 1.39}, "r²SCAN with spin–orbit coupling": {"sign": "as of holes", "Hall_density_1e22_per_cm3": 2.81, "Hall_density_per_atom": 0.567, "Hall_mobility_for_each_nm_of_path_cm2_V_s": 1.27}}, "by_band_in_r²SCAN_for_equal_paths": {"about": "The bands near the Fermi level, upwards in energy, but for those with next to no part. Two that a screw axis sticks together on a face of the zone count as one.", "bands": [{"percent_of_the_conductivity": 0.8, "part_of_the_mean_Hall_coefficient_1e-10_m3_C": 0.524}, {"percent_of_the_conductivity": 11.0, "part_of_the_mean_Hall_coefficient_1e-10_m3_C": 1.97}, {"percent_of_the_conductivity": 51.7, "part_of_the_mean_Hall_coefficient_1e-10_m3_C": 2.86}, {"percent_of_the_conductivity": 36.5, "part_of_the_mean_Hall_coefficient_1e-10_m3_C": -3.13}]}, "magnetoresistance": {"about": "The rise of the resistivity in a field, in % and to no finer than 0.001, for equal paths. It depends only on the field times the path. A mean is over fields and currents along x, y and z. These values have no lab check.", "transverse_mean": {"r²SCAN": {"100 T nm": 2.0, "1000 T nm": 51.0}, "PBEsol": {"100 T nm": 1.8, "1000 T nm": 45.0}, "LAK": {"100 T nm": 2.2, "1000 T nm": 53.0}, "HSE06": {"100 T nm": 2.0, "1000 T nm": 50.0}, "r²SCAN with spin–orbit coupling": {"100 T nm": 2.0, "1000 T nm": 50.0}}, "longitudinal_mean": {"r²SCAN": {"100 T nm": 1.2, "1000 T nm": 21.0}, "PBEsol": {"100 T nm": 1.2, "1000 T nm": 23.0}, "LAK": {"100 T nm": 1.2, "1000 T nm": 18.0}, "HSE06": {"100 T nm": 1.1, "1000 T nm": 15.0}, "r²SCAN with spin–orbit coupling": {"100 T nm": 1.2, "1000 T nm": 20.0}}}, "Fermi_surface": {"r²SCAN": {"rho_lambda_1e-16_ohm_m2": 17.5, "mean_speed_1e5_m_s": 4.96, "ballistic_conductance_1e15_S_m2": {"(001)": 0.421, "(110)": 0.429, "(111)": 0.424}}, "PBEsol": {"rho_lambda_1e-16_ohm_m2": 17.0, "mean_speed_1e5_m_s": 4.41, "ballistic_conductance_1e15_S_m2": {"(001)": 0.433, "(110)": 0.442, "(111)": 0.435}}, "LAK": {"rho_lambda_1e-16_ohm_m2": 18.1, "mean_speed_1e5_m_s": 5.35, "ballistic_conductance_1e15_S_m2": {"(001)": 0.406, "(110)": 0.414, "(111)": 0.41}}, "HSE06": {"rho_lambda_1e-16_ohm_m2": 18.2, "mean_speed_1e5_m_s": 6.01, "ballistic_conductance_1e15_S_m2": {"(001)": 0.403, "(110)": 0.413, "(111)": 0.408}}, "r²SCAN with spin–orbit coupling": {"rho_lambda_1e-16_ohm_m2": 17.5, "mean_speed_1e5_m_s": 4.95, "ballistic_conductance_1e15_S_m2": {"(001)": 0.42, "(110)": 0.429, "(111)": 0.424}}}, "at_0_K": {"Hall_coefficient_1e-10_m3_C": {"r²SCAN": {"equal_mean_free_paths": 1.75, "equal_relaxation_times": 2.79}}, "largest_change_of_a_component_with_finer_meshes_and_sheets_in_r²SCAN": {"equal_mean_free_paths": {"1e-10_m3_C": 0.001, "percent_of_the_largest_component": 0.0}, "equal_relaxation_times": {"1e-10_m3_C": 0.001, "percent_of_the_largest_component": 0.0}}}, "copper_calculated_likewise": {"Hall_coefficient_at_295_K_1e-10_m3_C": {"with_the_phonons'_scattering": {"r²SCAN": -0.399, "PBEsol": -0.389, "RPBE": -0.477}, "equal_mean_free_paths": {"r²SCAN": -0.357, "PBEsol": -0.358, "LAK": -0.35, "HSE06": -0.375}, "equal_relaxation_times": {"r²SCAN": -0.452, "PBEsol": -0.453, "LAK": -0.444, "HSE06": -0.472}}, "transverse_magnetoresistance_at_100_T_nm_percent": {"r²SCAN": 0.027, "PBEsol": 0.027, "LAK": 0.027, "HSE06": 0.028}}, "structure_in_r²SCAN": {"conventional_cell": {"lengths_A": [7.8549, 7.8549, 7.8549], "angles_deg": [90.0, 90.0, 90.0]}, "primitive_vectors_A": [[0.0, 3.9274, 3.9274], [3.9274, 0.0, 3.9274], [3.9274, 3.9274, 0.0]], "fractional_sites": [["Y", 0.25, 0.25, 0.25], ["Y", 0.0, 0.0, 0.0], ["Al", 0.625, 0.125, 0.625], ["Al", 0.625, 0.625, 0.125], ["Al", 0.125, 0.625, 0.625], ["Al", 0.625, 0.625, 0.625]]}, "notes_on_the_results": {"doubts": ["In HSE06 the program warned of a possible lower state, with a gap or unpaired spins, though true metals can get that warning too. None was searched for."]}, "run_times": ["r²SCAN relaxation of the crystal, with a search for lower electronic states, in our DFT code (6 atoms): 38 s on 16 vCPUs (AMD EPYC).", "r²SCAN Fermi sheets at 295 K, with their orbits in a magnetic field, in our DFT code (6 atoms): 345 s on 16 vCPUs (Intel Xeon).", "r²SCAN Fermi sheets at 0 K, with their orbits in a magnetic field, in our DFT code, 2 runs (6 atoms): 18 to 34 s each on 16 vCPUs (AMD EPYC, Intel Xeon).", "PBEsol Fermi sheets at 295 K, with their orbits in a magnetic field, in our DFT code (6 atoms): 240 s on 16 vCPUs (Intel Xeon).", "LAK Fermi sheets at 295 K, with their orbits in a magnetic field, in our DFT code (6 atoms): 453 s on 16 vCPUs (Intel Xeon).", "HSE06 Fermi sheets at 295 K, with their orbits in a magnetic field, in our DFT code (6 atoms): 324 s on 16 vCPUs (Intel Xeon).", "r²SCAN with spin–orbit coupling Fermi sheets at 295 K, with their orbits in a magnetic field, in our DFT code, in which at least one calculation stopped for want of memory: 57 s on 16 vCPUs (Intel Xeon).", "r²SCAN with spin–orbit coupling Fermi sheets at 295 K, with their orbits in a magnetic field, in our DFT code (6 atoms): 33 s on 16 vCPUs (AMD EPYC).", "r²SCAN with spin–orbit coupling Fermi sheets at 295 K, for the sum over their triangles, in our DFT code (6 atoms): 58 s on 16 vCPUs (AMD EPYC)."]}